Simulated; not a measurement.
{"step": "Ta(NH2)Cl4* + H* → Ta(NH2)Cl3* + HCl*", "face": "ε-TaN(10-11)", "about": "Part of a network of reactions for the thermal atomic layer deposition of TaN on itself. The slab was cut from the crystal at rev-vdW-DF2's lattice (a = 5.210, c = 2.913 Å), and is 9.2 Å thick, with its lowest 58% of atoms held and N outermost. In rev-vdW-DF2 it had the lowest surface energy of 12 endings with the film's own formula, of 4 low-index faces that aren't polar, each in its smallest cell. In rev-vdW-DF2's tests of this slab with Cl, CO and an adatom, a finer k-mesh than the energies' moved an energy of adsorption by up to 0.02 eV (0.7%), a wider cell (where the site was the same) by 0.006 eV (0.3%), and more held layers by 0.03 eV (1.1%), where the percentages are of those energies' mean size. Vibrations are taken on a rigid slab, so by the reduced mass the stretch of a bond to one of its N, other than H's, can be a quarter or more too low. The film is taken to be this form of the crystal, though it may grow in another, or be amorphous.", "method": "Plane-wave PAW DFT in our DFT code. rev-vdW-DF2 made the structures and vibrations, from starts that learned potentials proposed, and r²SCAN+rVV10, optB88-vdW and RPBE are single points on those structures. optB88-vdW is close kin to rev-vdW-DF2, so their agreement shows little, and RPBE has no dispersion, so it binds large fragments too weakly. A star marks what is adsorbed. Each fragment is alone in its cell on a clean face, where a film that grows is crowded and rough. Energies are electronic, with no zero-point energy unless they say so. The slab is Ta48N48, with its lowest 56 atoms held, in a cell of 1.12 nm² by 27.5 Å, with a dipole correction. Its k-mesh is 2×2 shifted for structures and 3×3 shifted for energies, which are extrapolated from a Gaussian smearing of 0.2 eV. Each energy had a search for lower electronic states. rev-vdW-DF2's also tested for a magnet, and the other methods have spin only where it found one. Reactants and products are each at their lowest found, and apart, from runs that aren't among those timed here.", "search": "The learned potential PET-MAD began 36 scans and 80 guesses with the bonds half made, and refined the lowest.", "known_errors": ["Against 9 binding energies of H, O and small molecules on Ru, Rh and Ir, derived from measurements, the mean absolute error was 0.33 eV (29% of the mean size) in rev-vdW-DF2, 0.49 (43%) in r²SCAN+rVV10, 0.33 (29%) in optB88-vdW and 0.29 (25%) in RPBE. In rev-vdW-DF2, all of them were too strong. RPBE's error is mostly that of NH₃ and two alkanes, which it binds too weakly or not at all. In rev-vdW-DF2, 7 differences between them of over 0.2 eV (0.61 on average) were 25% off, and 100% had the right sign. So rev-vdW-DF2 missed our pass mark (0.2 eV and 25%, with differences under 50% off and 85% right in sign). Trends between faces are barely tested. No measured case had a halogen, a precursor or a large ligand, or was on Mo or a compound.", "In all 26 whole reactions that were checked against tabulated enthalpies (of metal halides, carbonyls and RuO₄), all four methods put the way from the gaseous precursor to the film too far uphill, by a mean 1.6 to 1.9 eV a molecule (47% to 57% of the mean size). Their spread doesn't show this error, and how it's shared among the steps is unknown.", "A random 162 steps were searched again on PET-MAD alone, about three times as hard and from another seed. In rev-vdW-DF2 its top was over 0.1 eV lower (about 14% of a typical barrier) in 24, and that much higher in 11. Only 10 of the lower ones were converged saddles that lead to the products, and those were at most 0.5 eV lower.", "As a test of the program alone, VASP made r²SCAN+rVV10 single points on the same structures for 1099 steps of smaller fragments without spin. Its barriers differed from our DFT code's by a mean 0.004 eV (0.6% of their mean size), and by at most 0.03."], "outcome": "Its barrier is unknown, which doesn't show that the step is slow. The search with the potential found no path from these reactants to these products.", "notes": ["HCl* has no energy, as it relaxed to Cl* + H*."], "doubts": ["Some of these results are doubtful; see the notes after them."], "notes_on_the_results": {"doubts": ["Ta(NH2)Cl4* is 0.27 eV higher in rev-vdW-DF2 in the lowest pose found with no bond past the usual limit."]}, "run_times": ["a search for a fragment's poses with the learned potential PET-MAD (104 atoms): 694 s on 16 vCPUs (AMD EPYC).", "a search for a step's saddles with the learned potential PET-MAD (105 atoms): 3,153 s on 16 vCPUs (AMD EPYC)."]}